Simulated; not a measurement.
{"formula": "K2UO2Se2", "space_group": "C2/m", "property": "refractive index and optical absorption", "method": {"name": "r²SCAN by independent particles, moved to HSE06's gap, without excitons, local fields, phonons or spin–orbit coupling", "program": "dft", "known_error": "In our tests on 54 crystals with direct gaps over 1.2 eV, it missed the refractive index measured below the gap by 3% on average, while Abbe numbers were about a quarter too high, and absorption near the edge was often only half the measured."}, "notes": ["The onsets share the error of HSE06's gap. In our three tests on gaps that end in an empty f level, HSE06 without spin–orbit coupling lay 0 to 1.1 eV above the measured optical gap.", "Coordinates of k are in the reciprocal axes of the conventional cell.", "The remaining notes are on the crystal's structure and ground state.", "The gap in r²SCAN is typically 20 to 30% too narrow, by our tests.", "With spin–orbit coupling a gap in r²SCAN is usually too narrow, so it needn't be nearer the real one than the gap without."], "caution": "Some of these results are doubtful; see the notes after them.", "values": {"refractive_index_at_long_wavelengths": 2.17, "electronic_permittivity": 4.72, "refractive_index_at_589_nm": 2.52, "refractive_index_at_589_nm_by_polarisation": {"at 21° from a": 2.0, "at 10° from c": 2.53, "along b": 2.96}, "birefringence_at_long_wavelengths": 0.465, "birefringence_at_589_nm": 0.957, "abbe_number": null, "onset_of_direct_absorption_at_1_per_μm_eV": 2.32, "onset_above_band_gap_eV": 0.08, "onset_of_direct_absorption_at_10_per_μm_eV": 2.4, "direct_absorption_at_589_nm_per_μm": 0, "efficiency_of_an_ideal_solar_cell_0.5_μm_thick_by_direct_absorption_percent": 15.4}, "structure": {"cell": {"a": 12.731, "b": 4.216, "c": 7.569, "beta": 120.9}, "sites": [["K", "4i", 0.1837, 0, 0.7121], ["U", "2a", 0, 0, 0], ["O", "4i", 0.1603, 0, 0.0703], ["Se", "4i", 0.4531, 0, 0.7154]], "relaxed_in": "r²SCAN", "starting_structure": "a guess, made by putting other elements into another crystal's structure, and relaxing or resizing it with learned potentials"}, "ground_state": {"method": "r²SCAN", "program": "dft", "energy_above_hull_meV_per_atom": 0, "magnetic_order": "none"}, "notes_on_the_results": {"notes": ["Every transition is moved up by 0.93 eV, which makes the least direct gap 2.31 eV, as in HSE06. The band gap in HSE06 is 2.24 eV, and without phonons nothing is absorbed between the two.", "The transition across r²SCAN's least direct gap, at the zone-boundary point k = (0, 0, 0.5), is weak: its Kane energy 2|p|²/m is 0.02 eV, as a mean over polarisations. The first transition at that point whose mean Kane energy is 1 eV or more lies 2.50 eV higher. But absorption is strong just above that gap, so the transition across the least direct gap doesn't describe the edge.", "Some polarisation reaches 1 per μm at 2.31 eV, and at 2.40 eV all of them do, a spread of 0.09 eV. The first polarisation lies at 14° from c and the last nearly perpendicular to the bc plane, 82° apart.", "Up to 9 eV, the mean ε₂, smoothed by 0.1 eV, has 6 peaks, of which the lowest in energy and the most prominent are 5.8 at 2.8 eV, 3.4 at 3.7 eV, 2.7 at 4.7 eV and 8.0 at 8.4 eV.", "The mean index rises by 0.2729 from 656 to 486 nm, for an Abbe number of 5.6, which doesn't count, since the crystal absorbs at or near those wavelengths.", "Sunlight (AM1.5G) offers 9.9 mA/cm² above the band gap of 2.24 eV, of which a film 500 nm thick on a mirror, with no reflection at its front, absorbs 8.6 by direct transitions. With only the radiative loss of a perfect absorber with that gap, a film's efficiency would be 15.4%.", "With an empty 5f shell, the real absorption can begin far under HSE06's gap. UO₃'s begins about 1 eV under it (Wei et al., Chem. Sci. 16, 6744, 2025), and uranyl salts absorb from 2.5 eV (Skrodzki et al., Sci. Rep. 8, 11629, 2018), though our HSE06 gives UO₂F₂ a gap of 5.0 eV. If p, d or f levels of uranium form a band edge, spin–orbit coupling mixes them, which can brighten a weak or forbidden transition, though not one that parity forbids, and can shrink the spread between polarisations. r²SCAN misplaces the f levels of uranium, so the transitions from or to them are unreliable.", "Spin–orbit coupling, which is left out, narrows the least direct gap by 0.35 eV, and may move the onsets by as much. The absorption at 589 nm could then be much stronger. A solar cell's efficiency could be far from this one."]}, "run_times": {"this_property": ["HSE06 single point with band energies, 2 runs (7 atoms, 108 k-points): 91 s (bands at 1 k-point) and 4.1 min (bands at 8 k-points) on 16 vCPUs (Intel Xeon).", "r²SCAN single point with independent-particle optics (7 atoms, 108 k-points, 83 bands, k·p interpolation between the k-points): 89 s on 4 vCPUs (Intel Xeon).", "r²SCAN single point with independent-particle optics (7 atoms, 108 k-points, 1 k-point for the optics, 24 empty bands): 28 s on 4 vCPUs (Intel Xeon).", "Together these used 97 vCPU-minutes."]}}